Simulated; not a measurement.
{"material": "TiAl(101) on TiSi₂(001) (C54 structure)", "family": "metal films on ceramics with which they would react", "design": {"metal": "TiAl(101)", "substrate": "TiSi2(001)"}, "interface": "TiAl(101) on TiSi₂(001) (C54 structure)", "metal_structure": "L1₀", "model": "A clean film on a clean face, at 0 K. It is strained to a common cell with at least six of its atoms to a layer, and never to a smaller one or a multiple of that, even where the two lattices match, so it usually meets the face at many different sites. The work of adhesion is the work to part them, or twice the metal's surface energy if that is less. The contact angle follows from it by the Young–Dupré equation.", "method": "r²SCAN+rVV10 with PAW at 450 eV, in the DFT code. The learned potential PET-MAD searched for the face's reconstruction and the film's placing, and DFT relaxed the lowest that it found, with the ceramic's lower half held and the film's outer layers rigid. There is no dipole correction. Each material's crystal and surface energy, and an insulator's band edges, were calculated once beforehand, and aren't among this design's timed runs.", "check_against_measurements": {"summary": "This method failed its check. On 45 pairs that would react, changes in the work of adhesion were 1.3 J/m² from those of liquid drops, mostly read at second hand, where 0.45 was allowed and predicting none gives 0.94. Under half of the large changes had the right sign. The drops' works were divided by 0.78, for temperature. A real drop lies on the products of its reaction, while this film lies on the unreacted crystal. The angle was not scored, and the height and any barrier are unchecked.", "properties": {}}, "known_limit": "The work to part is the strained film's, while the metal's surface energy is the unstrained one. The contact angle, the cap on the work of adhesion and any interface energy therefore mix the two, and may be biased where the strain changes the film's area by over 5%, as it does in this cell. The size of that bias wasn't calculated.", "warnings": ["The film is perfectly ordered, and none of its elements is let gather at a face. Its contact angle is only formal."], "work_of_adhesion_J_per_m2": 3.89, "work_to_part_J_per_m2": 3.89, "work_to_part_before_sides_relax_J_per_m2": 4.11, "work_to_part_by_PET_MAD_J_per_m2": 3.38, "given_back_as_sides_relax_J_per_m2": {"film": 0.13, "ceramic": 0.09}, "contact_angle_degrees": 26, "metal_surface_energy_J_per_m2": 2.05, "ceramic_surface_energy_mean_of_both_faces_J_per_m2": 2.26, "first_layer_above_highest_ceramic_atom_angstrom": 2.13, "first_layer_to_nearest_ceramic_atom": {"Al–Si": {"least_angstrom": 2.62, "mean_angstrom": 2.68, "film_atoms": 3, "film_atoms_near_the_least": 3, "near_means_within_angstrom": 0.35}, "Al–Ti": {"least_angstrom": 2.74, "mean_angstrom": 2.76, "film_atoms": 3, "film_atoms_near_the_least": 3, "near_means_within_angstrom": 0.35}, "Ti–Si": {"least_angstrom": 2.6, "mean_angstrom": 2.63, "film_atoms": 3, "film_atoms_near_the_least": 3, "near_means_within_angstrom": 0.35}, "Ti–Ti": {"least_angstrom": 2.79, "mean_angstrom": 2.82, "film_atoms": 3, "film_atoms_near_the_least": 3, "near_means_within_angstrom": 0.35}}, "in_the_top_angstrom_of_a_cell_of_the_bare_face": "1 Ti and 2 Si", "area_angstrom2": 39.2, "film_principal_strains": [-0.0248, -0.0329], "angle_as_laid_between_film_shortest_in_plane_bond_and_face_shortest_repeat_degrees": 30.2, "k_mesh": [5, 3, 1], "crystals": ["TiSi₂ is indexed in Fddd, with a = 4.771 Å, b = 8.210 Å, c = 8.514 Å, as DFT relaxed it. It started from the Crystallography Open Database's entry 1532210, which PET-MAD relaxed first.", "TiAl is indexed in P4/mmm, with a = 2.806 Å, c = 4.057 Å, as DFT relaxed it. It started from the Materials Project's entry mp-1953, which PET-MAD relaxed first."], "structure_relaxed_by_PET_MAD": {"cell_angstrom": [[2.397, 4.125, 0.0], [-7.099, 4.125, 0.0], [0.0, 0.0, 26.646]], "elements": ["Si", "Si", "Si", "Si", "Ti", "Ti", "Ti", "Ti", "Si", "Si", "Si", "Si", "Ti", "Ti", "Si", "Si", "Si", "Si", "Ti", "Ti", "Si", "Si", "Si", "Si", "Ti", "Ti", "Ti", "Al", "Al", "Al", "Ti", "Ti", "Ti", "Al", "Al", "Al", "Ti", "Ti", "Ti", "Al", "Al", "Al", "Ti", "Ti", "Ti", "Al", "Al", "Al"], "positions_angstrom": [[-5.88, 4.732, 5.513], [-1.132, 4.732, 5.513], [1.177, 3.518, 5.513], [-3.571, 3.518, 5.513], [-1.176, 2.062, 5.5], [-3.527, 6.187, 5.5], [1.198, 2.062, 7.63], [-3.549, 2.062, 7.63], [-1.196, 3.454, 7.63], [-3.547, 7.579, 7.63], [-3.505, 4.796, 7.63], [-1.154, 0.671, 7.63], [-4.721, 4.131, 9.77], [0.02, 4.118, 9.79], [-4.666, 6.852, 9.802], [-2.332, 2.691, 9.734], [-0.021, 1.406, 9.808], [-2.388, 5.544, 9.73], [2.468, 4.13, 11.932], [-2.339, 4.113, 11.772], [-4.659, 5.502, 11.997], [-2.389, 1.408, 11.939], [0.033, 2.769, 11.988], [-2.306, 6.813, 11.949], [-1.545, 8.18, 14.144], [-3.812, 9.697, 14.164], [-6.244, 10.906, 14.089], [-1.548, 5.405, 14.102], [-3.863, 6.865, 14.189], [-6.245, 8.239, 14.2], [-3.101, 5.466, 16.472], [-5.466, 6.836, 16.536], [-7.833, 8.201, 16.48], [-0.72, 6.829, 16.482], [-3.086, 8.215, 16.501], [-5.456, 9.586, 16.494], [-2.309, 6.823, 18.838], [-4.675, 8.198, 18.838], [-7.041, 9.573, 18.838], [0.072, 8.198, 18.838], [-2.294, 9.573, 18.838], [-4.66, 10.948, 18.838], [-1.533, 8.158, 21.146], [-3.9, 9.533, 21.146], [-6.266, 10.908, 21.146], [-1.549, 5.408, 21.146], [-3.915, 6.783, 21.146], [-6.281, 8.158, 21.146]]}, "structure_relaxed_by_DFT": {"cell_angstrom": [[2.397, 4.125, 0.0], [-7.099, 4.125, 0.0], [0.0, 0.0, 26.646]], "elements": ["Si", "Si", "Si", "Si", "Ti", "Ti", "Ti", "Ti", "Si", "Si", "Si", "Si", "Ti", "Ti", "Si", "Si", "Si", "Si", "Ti", "Ti", "Si", "Si", "Si", "Si", "Ti", "Ti", "Ti", "Al", "Al", "Al", "Ti", "Ti", "Ti", "Al", "Al", "Al", "Ti", "Ti", "Ti", "Al", "Al", "Al", "Ti", "Ti", "Ti", "Al", "Al", "Al"], "positions_angstrom": [[-5.88, 4.732, 5.513], [-1.132, 4.732, 5.513], [1.177, 3.518, 5.513], [-3.571, 3.518, 5.513], [-1.176, 2.062, 5.5], [-3.527, 6.187, 5.5], [1.198, 2.062, 7.63], [-3.549, 2.062, 7.63], [-1.196, 3.454, 7.63], [-3.547, 7.579, 7.63], [-3.505, 4.796, 7.63], [-1.154, 0.671, 7.63], [-4.72, 4.12, 9.781], [0.017, 4.118, 9.799], [-4.672, 6.835, 9.827], [-2.337, 2.685, 9.746], [-0.017, 1.411, 9.829], [-2.387, 5.542, 9.743], [2.461, 4.134, 11.947], [-2.337, 4.103, 11.779], [-4.656, 5.517, 12.009], [-2.414, 1.374, 11.964], [0.052, 2.766, 11.997], [-2.35, 6.795, 11.97], [-1.542, 8.172, 14.128], [-3.782, 9.757, 14.142], [-6.249, 10.9, 14.059], [-1.545, 5.396, 14.094], [-3.863, 6.882, 14.191], [-6.226, 8.251, 14.206], [-3.09, 5.486, 16.441], [-5.462, 6.841, 16.548], [-7.818, 8.208, 16.466], [-0.71, 6.835, 16.454], [-3.075, 8.228, 16.476], [-5.445, 9.594, 16.467], [-2.293, 6.842, 18.812], [-4.659, 8.217, 18.812], [-7.026, 9.592, 18.812], [0.088, 8.217, 18.812], [-2.278, 9.592, 18.812], [-4.644, 10.967, 18.812], [-1.518, 8.177, 21.119], [-3.884, 9.552, 21.119], [-6.25, 10.927, 21.119], [-1.533, 5.427, 21.119], [-3.899, 6.802, 21.119], [-6.265, 8.177, 21.119]]}, "notes_on_the_results": {"warnings": ["By PET-MAD's energies of known phases, these two would react, by 0.18 eV an atom. This is their contact before any new phase has grown."]}, "run_times": ["search of a film's placings with PET-MAD (48 atoms): 43 s on 16 vCPUs (AMD EPYC).", "r²SCAN+rVV10 relaxation of a slab, 5 runs (24 to 48 atoms): 31 to 62 s each on 16 vCPUs (Intel Xeon)."]}